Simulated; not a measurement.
{"formula": "TaNiRuRh", "space_group": "Pmmm", "property": "magnetic ground state among collinear orders", "method": {"name": "r²SCAN", "program": "dft", "known_error": "On metals of V to Ni other than oxides and halides in our tests, it told rightly whether a magnet has a net moment or is an antiferromagnet in 82 of 96, made strong magnets' net moments 14% too large on average, and gave moments to 13 of 22 that have no magnetic order. Its competing phases and elements may have used any of our builds. Put on one zero, their energies agreed within 0.13 meV per atom in nine of ten, but about one magnetic run in fifty ended in another state."}, "notes": ["The moments are spins alone, and a site's is that within a sphere whose radius is about 0.4 of its atom's shortest bond.", "The values with spin–orbit coupling rest on a further run, with no atom moved and the spins started along c. All the others leave it out.", "The polarisation is averaged over about 0.1 eV.", "Moments that are too large can reverse the polarisation's sign, as they do in iron.", "This is the lowest state found from six collinear starts.", "In our tests r²SCAN made most magnetic metals' net moments too large, a few by over half. A weak moment can be several times too large, and even a large one may not be real."], "caution": "Some of these results are doubtful; see the notes after them.", "values": {"magnetic_order": "ferromagnetic", "kind_of_order_is_decided_in_this_method": false, "net_moment_μB_per_formula_unit": 0.17, "magnetisation_T": 0.037, "site_moments_μB": {"Ni": 0.1, "Ru": 0.05, "Rh": 0.06}, "spin_polarisation_at_fermi_level_percent": 15, "with_spin_orbit": {"net_spin_moment_μB_per_formula_unit": 0.19}, "without_it_on_the_same_k_points": {"net_spin_moment_μB_per_formula_unit": 0.2}}, "structure": {"cell": {"a": 3.674, "b": 3.82, "c": 3.903}, "sites": [["Ta", "1a", 0, 0, 0], ["Ni", "1g", 0, 0.5, 0.5], ["Ru", "1f", 0.5, 0.5, 0], ["Rh", "1d", 0.5, 0, 0.5]], "relaxed_in": "r²SCAN", "starting_structure": "a calculated one from the Alexandria database"}, "ground_state": {"method": "r²SCAN", "program": "dft", "energy_above_hull_meV_per_atom": 20}, "notes_on_the_results": {"notes": ["Its moments are too faint for the states to be ranked, so the kind of order isn't decided.", "DFT often gives a metal weak moments that the real one lacks, so this one's may not be real."]}}